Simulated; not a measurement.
{"formula": "LaUSe4", "space_group": "C2/m", "property": "magnetic ground state among collinear orders", "method": {"name": "r²SCAN+rVV10", "program": "dft", "known_error": "On compounds of Ce, Yb and the actinides in our tests, it told rightly whether a magnet has a net moment or is an antiferromagnet in 29 of 41, and gave moments to 30 of 43 that have no magnetic order. Its competing phases and elements may have used any of our builds. Put on one zero, their energies agreed within 0.13 meV per atom in nine of ten, but about one magnetic run in fifty ended in another state."}, "notes": ["The moments are spins alone, and a site's is that within a sphere whose radius is about 0.4 of its atom's shortest bond.", "A label such as Se2 counts that element's sites, in the structure's order.", "The values with spin–orbit coupling rest on a further run, with no atom moved and the spins started along c. All the others leave it out. A small change in an actinide's spin doesn't show that the coupling matters little.", "A partly filled 5f shell has several states in r²SCAN, and a calculation can end in one that is up to 0.1 eV per atom above the lowest, with another gap and another ranking of the magnetic orders.", "The moments on uranium are the spins alone, without the orbital moment, which opposes the spin and is usually as large or larger. The real moments on uranium, and their order, may be quite different, or they may vanish.", "r²SCAN puts the filled 5f levels of uranium too high and the empty ones too low, so the real gap may be much wider than r²SCAN's.", "With spin–orbit coupling a gap in r²SCAN+rVV10 is usually too narrow, so it needn't be nearer the real one than the gap without."], "caution": "Some of these results are doubtful; see the notes after them.", "values": {"magnetic_order": "antiferromagnetic", "kind_of_order_is_decided_in_this_method": true, "net_moment_μB_per_formula_unit": 0.0, "site_moments_μB": {"U": [1.35, -1.35], "Se2": [0.06, -0.06]}, "with_spin_orbit": {"sizes_of_spin_moments_μB": {"U": 1.22}}, "without_it_on_the_same_k_points": {"sizes_of_spin_moments_μB": {"U": 1.35}}, "list_of_orders": [{"order": "the ground state's order (spins opposed in all of the U–U pairs at 4.29 Å, half at 6.35 Å and none at 7.50 Å)", "energy_meV_per_magnetic_atom": -7.7}, {"order": "spins opposed in all of the U–U pairs at 4.29 Å, half at 6.35 Å and all at 7.50 Å", "energy_meV_per_magnetic_atom": -6.0}, {"order": "spins opposed in none of the U–U pairs at 4.29 Å, none at 6.35 Å and all at 7.50 Å", "energy_meV_per_magnetic_atom": -2.5}, {"order": "spins opposed in none of the U–U pairs at 4.29 Å, all at 6.35 Å and none at 7.50 Å", "energy_meV_per_magnetic_atom": -1.2}, {"order": "parallel spins", "energy_meV_per_magnetic_atom": 0}]}, "structure": {"cell": {"a": 11.95, "b": 4.294, "c": 7.497, "beta": 102.86}, "sites": [["La", "2a", 0, 0, 0], ["U", "2d", 0, 0.5, 0.5], ["Se", "4i", 0.1223, 0, 0.4004], ["Se", "4i", 0.3729, 0, 0.1506]], "relaxed_in": "r²SCAN+rVV10", "starting_structure": "a calculated one from the Alexandria database"}, "ground_state": {"method": "r²SCAN+rVV10", "program": "dft", "energy_above_hull_meV_per_atom": 151}, "notes_on_the_results": {"notes": ["By their coarse meshes of k-points, the list's energies can be several meV off.", "Spins are opposed in all of the U–U pairs at 4.29 Å. The spins form alternating (110) layers, 4.0 Å apart.", "This is the lowest state found from 11 collinear starts. The list's distances and energies, per U, are from rougher runs with fewer k-points, on the structure relaxed from parallel spins. With the two compared states relaxed and with the full k-points, this state lies 7.7 meV per U below parallel spins. The list leaves out further states, from −0.8 up."]}}